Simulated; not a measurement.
{"series": "Loss of X from ZrX as a radical, in the gas", "what_changes": "the ligand X", "about": "These values are gathered from the members' own records, and the series may have further members that aren't given here. A pair of members is compared in the methods that have both. The methods disagree on it if two put it in opposite orders, each by more than any stated margin, and it's otherwise too close to tell if one is within that margin. Signs are counted likewise. A percentage is null where the mean size is within the margin. Agreement between methods doesn't show that they're right.", "quantities": [{"quantity": "the reaction's enthalpy at 298 K, in kJ/mol", "methods_and_checks": ["Single points, in Gaussian bases, on PBE0-D3(BJ) structures, with shared vibrational and spin–orbit terms. CCSD(T) is in a triple-zeta basis, with MP2's correction to quadruple zeta. A member may never have been made. The check that follows covers only the members that are marked as within it. On 30 measured transition metals' bond enthalpies (nearly all to F, Cl or methyl, and none of them to Zr or Hf), ωB97M-V is off by a mean of 18 kJ/mol (4.8%), and passes the marks that were set beforehand."], "members": [{"member": "ZrH (X = H)", "note": "ZrH has a degenerate ground state, whose spin–orbit lowering (about 6 kJ/mol to first order) is treated only roughly, and may be missed in part or wholly. Every method shares that error. In ωB97M-V the broken-symmetry doublet (a mixture of spins, with ⟨S²⟩ = 1.22 in ωB97M-V) of ZrH is only 7 kJ/mol higher, which is too little to be sure of its spin. Zr has a degenerate ground state, whose spin–orbit lowering (about 9 kJ/mol to first order) is treated only roughly, and may be missed in part or wholly. Every method shares that error. The methods disagree on the spin of Zr: the quintet is lower in PBE0-D3(BJ) and r²SCAN-D4. Every value is for the triplet.", "ωB97M-V": 247.8, "PBE0-D3(BJ)": 275.5, "r²SCAN-D4": 284.4, "ωB97M(2)": 243.8, "CCSD(T)": 232.4}, {"member": "ZrMe (X = Me)", "note": "The methods disagree on the spin of ZrMe: the quartet is lower in PBE0-D3(BJ) and r²SCAN-D4. Every value is for the doublet. Zr has a degenerate ground state, whose spin–orbit lowering (about 9 kJ/mol to first order) is treated only roughly, and may be missed in part or wholly. Every method shares that error. The methods disagree on the spin of Zr: the quintet is lower in PBE0-D3(BJ) and r²SCAN-D4. Every value is for the triplet.", "ωB97M-V": 249.6, "PBE0-D3(BJ)": 261.3, "r²SCAN-D4": 253.9, "ωB97M(2)": 248.1, "CCSD(T)": 247.3}, {"member": "ZrEt (X = Et)", "note": "The methods disagree on the spin of ZrEt: the quartet is lower in PBE0-D3(BJ) and r²SCAN-D4. Every value is for the doublet. Zr has a degenerate ground state, whose spin–orbit lowering (about 9 kJ/mol to first order) is treated only roughly, and may be missed in part or wholly. Every method shares that error. The methods disagree on the spin of Zr: the quintet is lower in PBE0-D3(BJ) and r²SCAN-D4. Every value is for the triplet.", "ωB97M-V": 222.8, "PBE0-D3(BJ)": 234.9, "r²SCAN-D4": 227.1, "ωB97M(2)": 225.3, "CCSD(T)": 227.0}, {"member": "ZrF (X = F)", "note": "The methods disagree on the spin of ZrF: the quartet is lower in PBE0-D3(BJ) and r²SCAN-D4. Every value is for the doublet. Zr has a degenerate ground state, whose spin–orbit lowering (about 9 kJ/mol to first order) is treated only roughly, and may be missed in part or wholly. Every method shares that error. The methods disagree on the spin of Zr: the quintet is lower in PBE0-D3(BJ) and r²SCAN-D4. Every value is for the triplet.", "ωB97M-V": 615.1, "PBE0-D3(BJ)": 613.1, "r²SCAN-D4": 627.5, "ωB97M(2)": 616.4, "CCSD(T)": 616.4}, {"member": "ZrCl (X = Cl)", "note": "ZrCl has a degenerate ground state, whose spin–orbit lowering (about 7 kJ/mol to first order) is treated only roughly, and may be missed in part or wholly. Every method shares that error. In ωB97M-V the broken-symmetry doublet (a mixture of spins, with ⟨S²⟩ = 0.90 in ωB97M-V) of ZrCl is only 1 kJ/mol higher, which is too little to be sure of its spin. Zr has a degenerate ground state, whose spin–orbit lowering (about 9 kJ/mol to first order) is treated only roughly, and may be missed in part or wholly. Every method shares that error. The methods disagree on the spin of Zr: the quintet is lower in PBE0-D3(BJ) and r²SCAN-D4. Every value is for the triplet.", "ωB97M-V": 454.7, "PBE0-D3(BJ)": 487.9, "r²SCAN-D4": 496.4, "ωB97M(2)": 452.6, "CCSD(T)": 433.9}, {"member": "ZrBr (X = Br)", "note": "ZrBr has a degenerate ground state, whose spin–orbit lowering (about 7 kJ/mol to first order) is treated only roughly, and may be missed in part or wholly. Every method shares that error. In ωB97M-V the broken-symmetry doublet (a mixture of spins, with ⟨S²⟩ = 1.06 in ωB97M-V) of ZrBr is only 6 kJ/mol higher, which is too little to be sure of its spin. Zr has a degenerate ground state, whose spin–orbit lowering (about 9 kJ/mol to first order) is treated only roughly, and may be missed in part or wholly. Every method shares that error. The methods disagree on the spin of Zr: the quintet is lower in PBE0-D3(BJ) and r²SCAN-D4. Every value is for the triplet.", "ωB97M-V": 380.7, "PBE0-D3(BJ)": 424.1, "r²SCAN-D4": 433.1, "ωB97M(2)": 390.4, "CCSD(T)": 374.7}, {"member": "ZrI (X = I)", "note": "ZrI has a degenerate ground state, whose spin–orbit lowering (about 8 kJ/mol to first order) is treated only roughly, and may be missed in part or wholly. Every method shares that error. Zr has a degenerate ground state, whose spin–orbit lowering (about 9 kJ/mol to first order) is treated only roughly, and may be missed in part or wholly. Every method shares that error. The methods disagree on the spin of Zr: the quintet is lower in PBE0-D3(BJ) and r²SCAN-D4. Every value is for the triplet.", "ωB97M-V": 301.7, "PBE0-D3(BJ)": 348.8, "r²SCAN-D4": 353.1, "ωB97M(2)": 314.6, "CCSD(T)": 299.3}, {"member": "Zr(NMe2) (X = NMe2, dimethylamido)", "note": "The methods disagree on the spin of Zr(NMe2): the quartet is lower in r²SCAN-D4. Every value is for the doublet. Zr has a degenerate ground state, whose spin–orbit lowering (about 9 kJ/mol to first order) is treated only roughly, and may be missed in part or wholly. Every method shares that error. The methods disagree on the spin of Zr: the quintet is lower in PBE0-D3(BJ) and r²SCAN-D4. Every value is for the triplet.", "ωB97M-V": 328.4, "PBE0-D3(BJ)": 334.9, "r²SCAN-D4": 327.8, "ωB97M(2)": 339.4, "CCSD(T)": 344.5}, {"member": "Zr(OH) (X = OH, hydroxo)", "note": "Zr has a degenerate ground state, whose spin–orbit lowering (about 9 kJ/mol to first order) is treated only roughly, and may be missed in part or wholly. Every method shares that error. The methods disagree on the spin of Zr: the quintet is lower in PBE0-D3(BJ) and r²SCAN-D4. Every value is for the triplet.", "ωB97M-V": 503.7, "PBE0-D3(BJ)": 501.2, "r²SCAN-D4": 502.5, "ωB97M(2)": 508.0, "CCSD(T)": 508.5}], "agreement": {"margin": 4.0, "all methods": {"on_each_member's_sign": {"agree": 9, "disagree": 0}, "on_each_pair's_order": {"agree": 34, "disagree": 2}}, "PBE0-D3(BJ) against ωB97M-V": {"on_each_member's_sign": {"agree": 9, "disagree": 0}, "on_each_pair's_order": {"agree": 34, "disagree": 1, "too_close_to_tell": 1}, "mean_difference": 19.7, "mean_absolute_difference_as_percent_of_the_mean_size": 5.6, "mean_absolute_difference_in_changes_between_members_as_percent_of_their_mean_size": 14.3}, "r²SCAN-D4 against ωB97M-V": {"on_each_member's_sign": {"agree": 9, "disagree": 0}, "on_each_pair's_order": {"agree": 34, "disagree": 1, "too_close_to_tell": 1}, "mean_difference": 22.4, "mean_absolute_difference_as_percent_of_the_mean_size": 6.2, "mean_absolute_difference_in_changes_between_members_as_percent_of_their_mean_size": 16.9}, "ωB97M(2) against ωB97M-V": {"on_each_member's_sign": {"agree": 9, "disagree": 0}, "on_each_pair's_order": {"agree": 35, "disagree": 0, "too_close_to_tell": 1}, "mean_difference": 3.79, "mean_absolute_difference_as_percent_of_the_mean_size": 1.5, "mean_absolute_difference_in_changes_between_members_as_percent_of_their_mean_size": 4.7}, "CCSD(T) against ωB97M-V": {"on_each_member's_sign": {"agree": 9, "disagree": 0}, "on_each_pair's_order": {"agree": 35, "disagree": 0, "too_close_to_tell": 1}, "mean_difference": -2.28, "mean_absolute_difference_as_percent_of_the_mean_size": 2.2, "mean_absolute_difference_in_changes_between_members_as_percent_of_their_mean_size": 8.2}}}, {"quantity": "the length of the bond that breaks, in Å", "methods_and_checks": ["Relaxed in PBE0-D3(BJ), in the DFT code. On 33 measured gas-phase bond lengths, PBE0-D3(BJ) is off by a mean of 0.009 Å (0.5%), and passes the marks that were set beforehand."], "members": [{"member": "ZrH (X = H)", "PBE0-D3(BJ)": 1.859}, {"member": "ZrMe (X = Me)", "PBE0-D3(BJ)": 2.158}, {"member": "ZrEt (X = Et)", "PBE0-D3(BJ)": 2.142}, {"member": "ZrF (X = F)", "PBE0-D3(BJ)": 1.853}, {"member": "ZrCl (X = Cl)", "PBE0-D3(BJ)": 2.345}, {"member": "ZrBr (X = Br)", "PBE0-D3(BJ)": 2.498}, {"member": "ZrI (X = I)", "PBE0-D3(BJ)": 2.719}, {"member": "Zr(NMe2) (X = NMe2, dimethylamido)", "PBE0-D3(BJ)": 1.971}, {"member": "Zr(OH) (X = OH, hydroxo)", "PBE0-D3(BJ)": 1.857}]}]}